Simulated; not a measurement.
{"formula": "CsLuPo2", "space_group": "R-3m", "property": "orbital make-up of the electronic states", "method": {"name": "r²SCAN+rVV10, with Löwdin's projections of the states", "program": "our DFT code", "known_error": "In our tests on 61 crystals, our DFT code and VASP agreed within 0.05 eV on a centre and 1 point on a share nine times in ten, but another choice of orbitals often changes a share by 10 to 60% of itself, and typically moves a centre by 0.1 eV, or by 0.3 for an early metal's d and 0.7 for a metal's p."}, "notes": ["Our DFT code projects the states on free atoms' orbitals, made orthogonal by Löwdin's method, and our own script averages over energy, so counts and shares are approximate.", "A shell's centre is the mean energy of the middle 80% of its filled states, over all its element's atoms, and its marks are the means around their 10% and 90% points. Its count includes its share of the bonds, so a formally empty shell has one too.", "Energies are from the valence-band top, and states are counted down to −12 eV, or −17 for Cs 5p, Lu 5d and Po 6p. A shell may have gaps between its marks, so its centre is a mean and needn't be a level. Weight in a distant band can pull a mark far out, and the centre too.", "The shares of the highest filled and the lowest empty state are means over any states that are degenerate with them. Those within 0.3 eV can differ, since a flatter band nearby can outweigh that state.", "The rest of the states lies in shells that aren't named, such as most elements' outer s, or in no orbital, as between the atoms. Most metals' empty p shells aren't projected on, so their neighbours' counts and shares take in part of that weight.", "The empty d shell of Cs isn't projected on, so the other atoms' shares take in part of that weight.", "The d shell of Lu is wide enough to take in part of the neighbours' states, so its weight in the filled states can be too high.", "r²SCAN puts Lu's filled 4f levels too high, so their centre is too shallow.", "These states are calculated without spin–orbit coupling, which would split Cs 5p, Lu 4f and Po 6p, and could mix or swap the make-up of the band edges.", "The remaining notes are on the crystal's structure and ground state.", "Nearly all the compounds of Po from which the hull is built are copies of like elements' compounds, so a missing competing phase is likelier than usual.", "Without spin–orbit coupling, the gap in r²SCAN+rVV10 of a compound of Pb, Bi or Po can be far wider than the real one, as it is in PbTe and Bi₂Te₃.", "With spin–orbit coupling a gap in r²SCAN+rVV10 is usually too narrow, so it needn't be nearer the real one than the gap without."], "values": {"filled_shells": {"Cs 5p": {"electrons_per_atom": 6.0, "centre_eV": -9.31, "lower_mark_eV": -9.6, "upper_mark_eV": -9.2}, "Lu 5d": {"electrons_per_atom": 1.8, "centre_eV": -2.63, "lower_mark_eV": -10.5, "upper_mark_eV": -1.2}, "Lu 4f": {"electrons_per_atom": 14.0, "centre_eV": -5.37, "lower_mark_eV": -5.4, "upper_mark_eV": -5.3}, "Po 6p": {"electrons_per_atom": 4.8, "centre_eV": -1.89, "lower_mark_eV": -3.3, "upper_mark_eV": -0.8}}, "shares_within_0.3_eV_of_the_valence_band_top_percent": {"Po 6p": 93, "Lu 5d": 4, "the rest": 2}, "shares_within_0.3_eV_of_the_conduction_band_bottom_percent": {"Lu 5d": 67, "Po 6p": 5, "the rest": 29}, "shares_of_the_highest_filled_state_percent": {"Po 6p": 98, "the rest": 1}, "shares_of_the_lowest_empty_state_percent": {"Lu 5d": 66, "Po 6p": 3, "the rest": 30}}, "structure": {"cell": {"a": 4.53, "c": 27.046}, "sites": [["Cs", "3a", 0, 0, 0], ["Lu", "3b", 0, 0, 0.5], ["Po", "6c", 0, 0, 0.2302]], "relaxed_in": "r²SCAN+rVV10", "starting_structure": "a guess, made by putting other elements into another crystal's structure, with its cell estimated from like compounds, by learned potentials and a fit to DFT's volumes"}, "ground_state": {"method": "r²SCAN+rVV10", "program": "our DFT code", "energy_above_hull_meV_per_atom": 0, "magnetic_order": "none"}, "notes_on_the_results": {"notes": ["The highest energy at which Cs 5p holds most of the states is −9.10 eV, and the next band begins 3.70 eV above that."]}, "run_times": {"this_property": ["Our DFT code, r²SCAN+rVV10 single point with density of states (4 atoms, 7×7×7 k-mesh, 14×14×14 k-mesh for the density of states): 16 s on 16 vCPUs (Intel Xeon)."]}}